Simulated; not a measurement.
{"formula": "V2B", "space_group": "Fddd", "property": "relaxed structure and formation energy", "method": {"name": "r²SCAN", "program": "dft", "known_error": "On alloys and other crystals with few anions or none in our tests, it missed measured formation enthalpies by 0.05 eV per atom and volumes by 1.5% on average. Its competing phases and elements may have used any of our builds. Put on one zero, their energies agreed within 0.13 meV per atom in nine of ten, but about one magnetic run in fifty ended in another state."}, "notes": ["A learned potential took the relaxation's first steps, and DFT finished it. No distortion of lower symmetry was looked for, except any that an order of spins or orbitals brings, so the crystal may be unstable against one.", "The hull is built from a list of measured and predicted phases of these elements, in the same method. Most of those were relaxed by a learned potential and then loosely by DFT, which in a few left the potential's cell as it was.", "In our tests the cohesive energies of 22 transition metals missed by 0.4 eV per atom on average, and a compound carries its elements' errors in proportion.", "The states at the Fermi level are averaged over about 0.1 eV.", "A label such as V1 counts that element's sites, in the structure's order.", "The formation energy is relative to bcc V and α-rhombohedral B."], "structure": {"origin_choice": 2, "cell": {"a": 4.37, "b": 7.605, "c": 15.054}, "sites": [["V", "16f", 0.125, 0.2931, 0.125], ["V", "16g", 0.125, 0.125, 0.542], ["B", "16g", 0.125, 0.125, 0.0002]], "relaxed_in": "r²SCAN", "before_relaxation": {"source": "a calculated one from the Alexandria database", "space_group": "Fddd", "origin_choice": 2, "cell": {"a": 4.383, "b": 7.639, "c": 15.097}, "sites": [["V", "16f", 0.125, 0.2931, 0.125], ["V", "16g", 0.125, 0.125, 0.542], ["B", "16g", 0.125, 0.125, 0.0002]]}}, "values": {"formation_energy_eV_per_atom": -0.602, "energy_above_hull_meV_per_atom": 61, "cohesive_energy_eV_per_atom": 5.78, "band_gap_eV": 0.0, "states_at_fermi_level_per_eV_per_atom": 0.53, "unenhanced_sommerfeld_coefficient_mJ_per_K2_per_mol_of_atoms": 1.26, "density_g_per_cm3": 5.98, "volume_Å3_per_atom": 10.42, "magnetic_order": "none", "dimensions_of_bonding": 3, "is_polar": false, "nearest_neighbours_Å": {"B–B": 2.19, "V–B": 2.27}, "neighbours": {"V1": "4 B at 2.27 Å and 11 V at 2.52 to 2.82 Å", "V2": "4 B (2 at 2.27 and 2 at 2.28 Å) and 11 V at 2.50 to 2.82 Å", "B": "2 B at 2.19 Å and 8 V (6 at 2.27 and 2 at 2.28 Å)"}, "lowest_mixture_of_other_formulas": [{"formula": "V3B2", "space_group": "P4/mbm", "share_of_atoms": 0.833, "formation_energy_eV_per_atom": -0.796, "structure_is_from": "the Materials Project"}, {"formula": "V", "share_of_atoms": 0.167}], "energy_above_that_mixture_meV_per_atom": 61}, "notes_on_the_results": {"notes": ["Another structure of this formula, one built by analogy in space group I4/mcm, lies 5 meV per atom below the crystal. That structure has a formation energy of −0.608 eV per atom and 10.4 Å³ per atom, and is listed with 6 atoms in its primitive cell. On its own mesh of k-points, that structure's gap is zero in r²SCAN.", "The relaxed crystal is itself among the listed phases, one built by analogy.", "No lower state came from starting with parallel or opposed spins."]}, "run_times": {"relaxation_and_ground_state": ["The learned potential PET-OMat, first guess at the structure, which DFT may not use (12 atoms): 12 s on 4 vCPUs (Intel Xeon).", "r²SCAN single point, 7 runs (12 atoms): from 12 s (320 k-points, light settings) to 32 s (320 k-points, spin-polarised, light settings) on 4 vCPUs (AMD EPYC), summing to 2.5 min.", "r²SCAN single point, 4 runs: from 7 s (12 atoms, 768 k-points) to 23 s (12 atoms, 320 k-points, spin-polarised, light settings) on 16 vCPUs, summing to 57 s.", "r²SCAN relaxation (12 atoms, 320 k-points, 7 steps): 12 s on 16 vCPUs (AMD EPYC).", "r²SCAN single point with band energies (12 atoms, 384 k-points, bands at 298 k-points): 8 s on 16 vCPUs (AMD EPYC).", "Together these used 32 vCPU-minutes."]}}